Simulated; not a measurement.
{"series": "Adatoms on α-cristobalite SiO₂(101) with 4.9 Si–CH₃ per nm²", "what_changes": "the adatom", "about": "These values are gathered from the members' own records, and the series may have further members that aren't given here. A pair of members is compared in the methods that have both. The methods disagree on it if two put it in opposite orders, each by more than any stated margin, and it's otherwise too close to tell if one is within that margin. Signs are counted likewise. A percentage is null where the mean size is within the margin. Agreement between methods doesn't show that they're right.", "quantities": [{"quantity": "adsorption energy, in eV", "methods_and_checks": ["Plane-wave PAW in the DFT code. Sites and paths were searched on a learned potential that was corrected to each member's first method, and were converged in every semilocal one, while any hybrid's values are single points. An adsorption energy is from the clean slab and the free atom, and is negative where the atom binds. Against 26 measured adsorption energies of metal atoms, nearly all on metals, r²SCAN+rVV10's median error is 26% (0.53 eV; always guessing the measured median gives 15%), and it binds too strongly in 21. That misses our mark of 10%."], "members": [{"member": "Cu", "note": "Its own record lists a doubt. The search's lowest site opens no bond of the surface's caps. A separate start, with the atom inside one of the surface's bonds to H, ended with one C–H bond open, 0.02 eV higher in r²SCAN+rVV10. That is only a local minimum, and other such structures, which can be far lower, weren't sought.", "r²SCAN+rVV10": -0.486, "rev-vdW-DF2": -0.258, "PBEsol": -0.354, "HSE06+D3(BJ)": -0.229}, {"member": "Mo", "note": "Its own record lists a doubt, and the adatom is only metastable on the surface. A rearranged structure has an adsorption energy of -1.00 eV in r²SCAN+rVV10. Its lowest site has opened a bond of the surface's caps.", "r²SCAN+rVV10": -0.853, "rev-vdW-DF2": -1.083, "PBEsol": -1.145, "HSE06+D3(BJ)": -0.928}, {"member": "Ru", "note": "Its own record lists a doubt, and the adatom is only metastable on the surface. A rearranged structure has an adsorption energy of -2.13 eV in r²SCAN+rVV10. Its lowest site has opened a bond of the surface's caps.", "r²SCAN+rVV10": -1.991, "HSE06+D3(BJ)": -1.539}, {"member": "Rh", "note": "Its own record lists a doubt, and the adatom is only metastable on the surface. A rearranged structure has an adsorption energy of -2.10 eV in r²SCAN+rVV10. Its lowest site has opened a bond of the surface's caps.", "r²SCAN+rVV10": -1.976, "rev-vdW-DF2": -2.103, "PBEsol": -2.733, "HSE06+D3(BJ)": -1.587}, {"member": "Ir", "note": "Its own record lists a doubt, and the adatom is only metastable on the surface. A rearranged structure has an adsorption energy of -3.11 eV in r²SCAN+rVV10. Its lowest site has opened a bond of the surface's caps.", "r²SCAN+rVV10": -2.823, "rev-vdW-DF2": -2.845, "PBEsol": -3.602, "HSE06+D3(BJ)": -2.583}], "agreement": {"margin": 0.02, "all methods": {"on_each_member's_sign": {"agree": 5, "disagree": 0}, "on_each_pair's_order": {"agree": 9, "disagree": 0, "too_close_to_tell": 1}}, "HSE06+D3(BJ) against r²SCAN+rVV10": {"on_each_member's_sign": {"agree": 5, "disagree": 0}, "on_each_pair's_order": {"agree": 9, "disagree": 0, "too_close_to_tell": 1}, "mean_difference": 0.253, "mean_absolute_difference_as_percent_of_the_mean_size": 17.4, "mean_absolute_difference_in_changes_between_members_as_percent_of_their_mean_size": 20.7}, "rev-vdW-DF2 against r²SCAN+rVV10": {"on_each_member's_sign": {"agree": 4, "disagree": 0}, "on_each_pair's_order": {"agree": 6, "disagree": 0}, "mean_difference": -0.0378, "mean_absolute_difference_as_percent_of_the_mean_size": 9.9, "mean_absolute_difference_in_changes_between_members_as_percent_of_their_mean_size": 18.2}, "PBEsol against r²SCAN+rVV10": {"on_each_member's_sign": {"agree": 4, "disagree": 0}, "on_each_pair's_order": {"agree": 6, "disagree": 0}, "mean_difference": -0.424, "mean_absolute_difference_as_percent_of_the_mean_size": 31.9, "mean_absolute_difference_in_changes_between_members_as_percent_of_their_mean_size": 39.3}}}]}